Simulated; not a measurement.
{"formula": "Zr2Pd3Au2", "space_group": "C2/m", "property": "relaxed structure and formation energy", "method": {"name": "r²SCAN", "program": "our DFT code", "known_error": "On alloys and other crystals with few anions or none in our tests, it missed measured formation enthalpies by 0.05 eV per atom and volumes by 1.5% on average. Its competing phases and elements may have used any of our builds. Put on one zero, their energies agreed within 0.13 meV per atom in nine of ten, but about one magnetic run in fifty ended in another state."}, "notes": ["A learned potential took the relaxation's first steps, and DFT finished it. No distortion of lower symmetry was looked for, except any that an order of spins or orbitals brings, so the crystal may be unstable against one.", "The values with spin–orbit coupling rest on a further run, with no atom moved. All the others leave it out. In our tests on six compounds, our DFT code and VASP differed by 0.01 eV per atom on average in the coupling's effect on the formation energy.", "The hull is built from a list of measured and predicted phases of these elements, in the same method. Most of those were relaxed by a learned potential and then loosely by DFT, which in a few left the potential's cell as it was.", "In our tests the cohesive energies of 22 transition metals missed by 0.4 eV per atom on average, and a compound carries its elements' errors in proportion.", "The states at the Fermi level are averaged over about 0.1 eV.", "A label such as Pd1 counts that element's sites, in the structure's order.", "The formation energy is relative to ω-Zr (lower in r²SCAN than its usual form), fcc Pd (ferromagnetic in r²SCAN, unlike the real metal; the moments lower that metal by about 10 meV per Pd atom) and fcc Au.", "Our list of phases has no other structure of this formula, so none was compared."], "structure": {"cell": {"a": 9.261, "b": 3.914, "c": 6.659, "beta": 95.93}, "sites": [["Zr", "4i", 0.419, 0, 0.2596], ["Pd", "2a", 0, 0, 0], ["Pd", "4i", 0.2893, 0, 0.8622], ["Au", "4i", 0.1384, 0, 0.4252]], "relaxed_in": "r²SCAN", "before_relaxation": {"source": "a calculated one from the Alexandria database", "space_group": "C2/m", "cell": {"a": 9.341, "b": 3.954, "c": 6.704, "beta": 95.99}, "sites": [["Zr", "4i", 0.4198, 0, 0.2596], ["Pd", "2a", 0, 0, 0], ["Pd", "4i", 0.289, 0, 0.8621], ["Au", "4i", 0.1384, 0, 0.4253]]}}, "values": {"formation_energy_eV_per_atom": -0.755, "energy_above_hull_meV_per_atom": 18, "cohesive_energy_eV_per_atom": 5.12, "band_gap_eV": 0.0, "states_at_fermi_level_per_eV_per_atom": 0.38, "unenhanced_sommerfeld_coefficient_mJ_per_K2_per_mol_of_atoms": 0.89, "density_g_per_cm3": 12.39, "volume_Å3_per_atom": 17.15, "magnetic_order": "none", "formation_energy_with_spin_orbit_eV_per_atom": -0.769, "band_gap_with_spin_orbit_eV": 0.0, "states_at_fermi_level_with_spin_orbit_per_eV_per_atom": 0.37, "dimensions_of_bonding": 3, "is_polar": false, "nearest_neighbours_Å": {"Zr–Pd": 2.77, "Au–Au": 2.84}, "neighbours": {"Zr": "6 Pd at 2.77 to 2.90 Å, 5 Au (1 at 2.93, 2 at 2.95 and 2 at 2.96 Å) and 1 Zr at 3.39 Å [cuboctahedron]", "Pd1": "4 Zr at 2.77 Å, 6 Pd (4 at 2.85 and 2 at 2.92 Å) and 2 Au at 2.99 Å [cuboctahedron]", "Pd2": "4 Zr (1 at 2.79, 2 at 2.81 and 1 at 2.90 Å), 5 Pd (2 at 2.83, 2 at 2.85 and 1 at 2.92 Å) and 3 Au (2 at 2.86 and 1 at 3.10 Å) [cuboctahedron]", "Au": "3 Au (1 at 2.84 and 2 at 2.94 Å), 4 Pd (2 at 2.86, 1 at 2.99 and 1 at 3.10 Å) and 5 Zr (1 at 2.93, 2 at 2.95 and 2 at 2.96 Å) [cuboctahedron]"}, "lowest_mixture_of_other_formulas": [{"formula": "ZrPdAu", "space_group": "I4mm", "share_of_atoms": 0.429, "formation_energy_eV_per_atom": -0.796, "structure_is_from": "OQMD"}, {"formula": "ZrPd3", "space_group": "P6_3/mmc", "share_of_atoms": 0.286, "formation_energy_eV_per_atom": -0.847, "structure_is_from": "the Materials Project"}, {"formula": "ZrPdAu2", "space_group": "Pmmn", "share_of_atoms": 0.286, "formation_energy_eV_per_atom": -0.665, "structure_is_from": "OQMD"}], "energy_above_that_mixture_meV_per_atom": 18}, "notes_on_the_results": {"notes": ["No lower state came from starting with parallel or opposed spins."]}, "run_times": {"relaxation_and_ground_state": ["The learned potential PET-MAD, first guess at the structure, which DFT may not use (7 atoms): 10 s on 4 vCPUs (AMD EPYC).", "Our DFT code, r²SCAN single point, 8 runs (7 atoms): from 11 s (72 k-points, spin-polarised) to 30 s (288 k-points, spin-polarised, light settings) on 4 vCPUs (AMD EPYC), summing to 2.1 min.", "Our DFT code, r²SCAN single point, 5 runs: from 9 s (7 atoms, 784 k-points) to 19 s (14 atoms, 150 k-points, spin-polarised, light settings) on 16 vCPUs (AMD EPYC), summing to 77 s.", "Our DFT code, r²SCAN relaxation (7 atoms, 320 k-points, 5 steps): 13 s on 16 vCPUs (AMD EPYC).", "Our DFT code, r²SCAN single point with band energies (7 atoms, 400 k-points, bands at 533 k-points): 11 s on 16 vCPUs (AMD EPYC).", "Our DFT code, r²SCAN single point with density of states (7 atoms, 192 k-points, 1,536-point k-mesh for the density of states): 12 s on 16 vCPUs (AMD EPYC).", "Our DFT code, r²SCAN+SOC single point with density of states (7 atoms, 192 k-points, 1,536-point k-mesh for the density of states): 33 s on 16 vCPUs (AMD EPYC).", "Together these used 48 vCPU-minutes."]}}